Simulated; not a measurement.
{"formula": "Lu2Ta2O7", "space_group": "Fd-3m", "property": "vacancy", "of": {"defect": "O vacancy", "charge": 0}, "method": {"name": "r²SCAN supercell, relaxed in a fixed cell", "program": "dft", "known_error": "In 25 pure metals the vacancy's energy was 0.3 eV from the measured one on average and up to 1.1 eV off, and O's in twelve oxides 0.8 eV and up to 1.9; no alloy or metallic compound was checked, and of magnetic compounds only two oxides, whose O vacancies were 0.3 and 0.9 eV too high."}, "notes": ["An element's sites are numbered in the order in which the structure lists them.", "The values leave out spin–orbit coupling."], "caution": "The crystal's structure or ground state is in some doubt; see the notes after the results.", "structure": {"origin_choice": 2, "cell": {"a": 10.145}, "sites": [["Lu", "16c", 0, 0, 0], ["Ta", "16d", 0.5, 0.5, 0.5], ["O", "8a", 0.125, 0.125, 0.125], ["O", "48f", 0.4015, 0.125, 0.125]], "relaxed_in": "r²SCAN", "starting_structure": "a guess, made by putting other elements into another crystal's structure, and relaxing or resizing it with learned potentials"}, "values": {"formation_energy_with_its_atom_put_in_its_element_eV": null, "element_as": null, "change_of_net_moment_muB": null}, "ground_state": {"method": "r²SCAN", "program": "dft", "energy_above_hull_meV_per_atom": 126, "magnetic_order": "none"}, "notes_on_the_results": {"notes": ["Its energy isn't settled. The crystal itself has a lower form, into which the defect lets it relax. With the atom put back, the supercell of 88 atoms relaxes to 44 meV per atom under the crystal, or 3.85 eV in all. There O has moved furthest, by 0.44 Å, and to within 0.1 Å the space group is Cmm2. In a supercell of 88 atoms that repeats every 10.1 Å, the calculation gave 3.37 eV for the vacancy on O2, against O₂ molecules. The vacancy is set against the supercell relaxed without it, which lies 3.85 eV under the undistorted crystal. A lone vacancy's energy in this crystal may be very different, so nothing here counts as a value. A learned potential (PET-OMat) finds the crystal itself ready to distort, as DFT does, so DFT started from the undistorted crystal. Other minima weren't looked for, and one may be lower.", "The remaining notes are on the crystal's structure and ground state.", "The ground state's bands, in r²SCAN, touch or overlap only slightly, and that functional can close a real gap."]}, "run_times": {"this_property": ["The learned potential PET-OMat, relaxations of a supercell with a vacancy (87 atoms, 2 defect positions): 69 s on 16 vCPUs (AMD EPYC).", "r²SCAN relaxation in a fixed cell, 3 runs (3×3×3 k-mesh): from 86 s to 3.8 min (both of those: 87 atoms, 16 steps) on 16 vCPUs (Intel Xeon), summing to 7.7 min.", "r²SCAN single point, 6 runs: from 52 s (87 atoms, 3×3×3 k-mesh, spin-polarised) to 7.2 min (88 atoms, 128 k-points) on 16 vCPUs, summing to 19 min.", "r²SCAN single point, 2 runs (22 atoms): 24 s (108 k-points) and 48 s (8×8×8 k-mesh) on 4 vCPUs (Intel Xeon).", "Together these used 7.4 vCPU-hours.", "Its runs, timed or not, include those on the perfect crystal, but not any shared ones behind its element's energy."]}}